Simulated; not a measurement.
{"formula": "CuNbSe2", "space_group": "P6_3mc", "property": "plasma frequency and Fermi velocity", "method": {"name": "r²SCAN", "program": "The DFT code and BoltzTraP2 26.3.1", "known_error": "In our tests on 28 metals, its plasma frequencies missed the measured ones by 13% in the median and were mostly too high, most of all in the magnets Fe and FeSn, at 1.7 and 2.6 times the measured."}, "notes": ["BoltzTraP2 interpolated the bands from 280 irreducible k-points. The sums over the Fermi surface are at 300 K, without spin–orbit coupling. The plasma frequency is Drude's, unscreened. All electrons are taken to have one mean free path λ, which isn't calculated. Correlations that make electrons heavier are left out.", "The remaining notes are on the crystal's structure and ground state.", "r²SCAN puts Cu's and Ag's filled d levels too high, so such a compound's gap is typically 0.6 to 1.1 eV too narrow, and can close."], "caution": "Some of these results are doubtful; see the notes after them.", "values": {"plasma_frequency_eV": 0.4, "rms_fermi_velocity_1e5_m_per_s": 2.05, "resistivity_times_mean_free_path_1e-16_ohm_m2": 646, "lowest_plasma_frequency_eV": 0.39, "highest_plasma_frequency_eV": 0.43, "resistivity_times_mean_free_path_along_best_axis_1e-16_ohm_m2": 580, "resistivity_times_mean_free_path_along_worst_axis_1e-16_ohm_m2": 685}, "structure": {"cell": {"a": 3.554, "c": 13.795}, "sites": [["Cu", "2b", "1/3", "2/3", 0], ["Nb", "2b", "1/3", "2/3", 0.2149], ["Se", "2b", "1/3", "2/3", 0.5928], ["Se", "2b", "1/3", "2/3", 0.8323]], "relaxed_in": "r²SCAN", "starting_structure": "a calculated one from the Alexandria database"}, "ground_state": {"method": "r²SCAN", "program": "dft", "energy_above_hull_meV_per_atom": 65, "magnetic_order": "none"}, "notes_on_the_results": {"notes": ["The plasma frequency is 0.39 eV in the ab plane and 0.43 along c, with a root mean square of 0.40. On their own k-mesh, these sums have 0.028 states per eV and atom at the Fermi level.", "The resistivity times λ is 685 × 10⁻¹⁶ Ω m² in the ab plane and 580 along c, with a harmonic mean of 646.", "In this method it has few carriers, whose number rests on a slight overlap of the bands, so these figures are only rough."]}, "run_times": {"this_property": ["r²SCAN single point with band energies, 2 runs (8 atoms, 363 k-points): 16 s (bands at 63 k-points) and 26 s (bands at 120 k-points) on 4 vCPUs (AMD EPYC).", "r²SCAN single point with band energies, 3 runs (8 atoms, 363 k-points): from 12 s (bands at 280 k-points) to 22 s (bands at 320 k-points) on 16 vCPUs (AMD EPYC), summing to 54 s.", "BoltzTraP2, band interpolation and Boltzmann transport, 3 runs (8 atoms): from 2 s (3 bands, 280 irreducible k-points) to 3 s (3 bands, 120 irreducible k-points) on 4 vCPUs (AMD EPYC), summing to 8 s.", "Together these used 18 vCPU-minutes."]}}